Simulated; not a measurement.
{"formula": "La4Pd2Au5", "space_group": "P2/m", "property": "plasma frequency and Fermi velocity", "method": {"name": "r²SCAN", "program": "The DFT code and BoltzTraP2 26.3.1", "known_error": "In our tests on 28 metals, its plasma frequencies missed the measured ones by 13% in the median and were mostly too high, most of all in the magnets Fe and FeSn, at 1.7 and 2.6 times the measured."}, "notes": ["BoltzTraP2 interpolated the bands from 1572 irreducible k-points. The sums over the Fermi surface are at 300 K, without spin–orbit coupling. The plasma frequency is Drude's, unscreened. All electrons are taken to have one mean free path λ, which isn't calculated. Correlations that make electrons heavier are left out."], "structure": {"cell": {"a": 7.515, "b": 3.955, "c": 9.124, "beta": 91.48}, "sites": [["La", "2m", 0.2464, 0, 0.6114], ["La", "2m", 0.2846, 0, 0.144], ["Pd", "2n", 0.4436, 0.5, 0.36], ["Au", "1b", 0, 0.5, 0], ["Au", "2n", 0.0758, 0.5, 0.3552], ["Au", "2n", 0.3497, 0.5, 0.8821]], "relaxed_in": "r²SCAN", "starting_structure": "a calculated one from the Alexandria database"}, "values": {"plasma_frequency_eV": 3.3, "rms_fermi_velocity_1e5_m_per_s": 4.03, "resistivity_times_mean_free_path_1e-16_ohm_m2": 19.3, "lowest_plasma_frequency_eV": 3.1, "highest_plasma_frequency_eV": 3.5, "resistivity_times_mean_free_path_along_best_axis_1e-16_ohm_m2": 16.9, "resistivity_times_mean_free_path_along_worst_axis_1e-16_ohm_m2": 21.5}, "ground_state": {"method": "r²SCAN", "program": "dft", "energy_above_hull_meV_per_atom": 32, "magnetic_order": "none"}, "notes_on_the_results": {"notes": ["The plasma frequency is 3.50 eV along b, 3.30 at 8° from [10−1] and 3.10 at 19° from [101], with a root mean square of 3.30. On their own k-mesh, these sums have 0.63 states per eV and atom at the Fermi level.", "The resistivity times λ is 16.9 × 10⁻¹⁶ Ω m² along b, 20.2 at 14° from c and 21.5 at 14° from the normal to the bc plane, with a harmonic mean of 19.3."]}, "run_times": {"this_property": ["r²SCAN single point with band energies, 8 runs (11 atoms, 168 k-points): from 14 s (bands at 80 k-points) to 41 s (bands at 786 k-points) on 16 vCPUs (AMD EPYC), summing to 4.0 min.", "BoltzTraP2, band interpolation and Boltzmann transport, 4 runs (11 atoms): from 4 s (8 bands, 80 irreducible k-points) to 11 s (9 bands, 1,572 irreducible k-points) on 4 vCPUs (AMD EPYC), summing to 26 s.", "Together these used 65 vCPU-minutes."]}}